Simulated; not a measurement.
{"formula": "Hf3Pd2AuAl3", "space_group": "P-62m", "property": "relaxed structure and formation energy", "method": {"name": "r²SCAN", "program": "our DFT code", "known_error": "On alloys and other crystals with few anions or none in our tests, it missed measured formation enthalpies by 0.05 eV per atom and volumes by 1.5% on average. Its competing phases and elements may have used any of our builds. Put on one zero, their energies agreed within 0.13 meV per atom in nine of ten, but about one magnetic run in fifty ended in another state."}, "notes": ["The values with spin–orbit coupling rest on a further run, with no atom moved. All the others leave it out. In our tests on six compounds, our DFT code and VASP differed by 0.01 eV per atom on average in the coupling's effect on the formation energy.", "The hull is built from a list of measured and predicted phases of these elements, in the same method. Most of those were relaxed by a learned potential and then loosely by DFT, which in a few left the potential's cell as it was.", "In our tests the cohesive energies of 22 transition metals missed by 0.4 eV per atom on average, and a compound carries its elements' errors in proportion.", "The states at the Fermi level are averaged over about 0.1 eV.", "The formation energy is relative to hcp Hf, fcc Pd (ferromagnetic in r²SCAN, unlike the real metal; the moments lower that metal by about 10 meV per Pd atom), fcc Au and fcc Al.", "Our list of phases has no other structure of this formula, so none was compared."], "structure": {"cell": {"a": 6.802, "c": 3.967}, "sites": [["Hf", "3f", 0.4211, 0, 0], ["Pd", "2d", "1/3", "2/3", 0.5], ["Au", "1a", 0, 0, 0], ["Al", "3g", 0.7476, 0, 0.5]], "relaxed_in": "r²SCAN", "before_relaxation": {"source": "a calculated one from the Open Quantum Materials Database", "space_group": "P-62m", "cell": {"a": 6.834, "c": 3.979}, "sites": [["Hf", "3f", 0.4216, 0, 0], ["Pd", "2d", "1/3", "2/3", 0.5], ["Au", "1a", 0, 0, 0], ["Al", "3g", 0.747, 0, 0.5]]}}, "values": {"formation_energy_eV_per_atom": -0.684, "energy_above_hull_meV_per_atom": 61, "cohesive_energy_eV_per_atom": 5.29, "band_gap_eV": 0.0, "states_at_fermi_level_per_eV_per_atom": 0.46, "unenhanced_sommerfeld_coefficient_mJ_per_K2_per_mol_of_atoms": 1.07, "density_g_per_cm3": 10.72, "volume_Å3_per_atom": 17.66, "magnetic_order": "none", "formation_energy_with_spin_orbit_eV_per_atom": -0.699, "band_gap_with_spin_orbit_eV": 0.0, "states_at_fermi_level_with_spin_orbit_per_eV_per_atom": 0.45, "dimensions_of_bonding": 3, "is_polar": false, "nearest_neighbours_Å": {"Pd–Al": 2.59, "Au–Al": 2.62, "Hf–Pd": 2.84}, "neighbours": {"Hf": "4 Pd at 2.84 Å, 1 Au at 2.86 Å, 6 Al (2 at 2.98 and 4 at 3.19 Å) and 4 Hf at 3.53 Å", "Pd": "3 Al at 2.59 Å and 6 Hf at 2.84 Å", "Au": "6 Al at 2.62 Å and 3 Hf at 2.86 Å", "Al": "2 Pd at 2.59 Å, 2 Au at 2.62 Å, 2 Al at 2.97 Å and 6 Hf (2 at 2.98 and 4 at 3.19 Å)"}, "shortest_distances_of_other_pairs_Å": {"Pd–Pd": 3.93, "Au–Au": 3.97}, "lowest_mixture_of_other_formulas": [{"formula": "HfPdAl", "space_group": "P-62c", "share_of_atoms": 0.5, "formation_energy_eV_per_atom": -0.77, "structure_is_by_analogy": true}, {"formula": "Hf3PdAu2Al3", "space_group": "P-62m", "share_of_atoms": 0.5, "formation_energy_eV_per_atom": -0.722, "structure_is_from": "Alexandria"}], "energy_above_that_mixture_meV_per_atom": 61}, "notes_on_the_results": {"notes": ["DFT reaches this structure both by itself and after a learned potential has taken the relaxation's first steps. No distortion of lower symmetry was looked for, except any that an order of spins or orbitals brings, so the crystal may be unstable against one.", "No lower state came from starting with parallel or opposed spins."]}, "run_times": {"relaxation_and_ground_state": ["The learned potential PET-MAD, first guess at the structure, which DFT may not use (9 atoms): 18 s on 4 vCPUs (AMD EPYC).", "Our DFT code, r²SCAN single point, 12 runs: from 15 s (9 atoms, 225 k-points, light settings) to 56 s (18 atoms, 5×5×5 k-mesh, spin-polarised, light settings) on 4 vCPUs (Intel Xeon), summing to 5.5 min.", "Our DFT code, r²SCAN single point, 3 runs (18 atoms, spin-polarised, light settings): from 37 s to 70 s (both of those: 180 k-points) on 16 vCPUs (Intel Xeon), summing to 2.6 min.", "Our DFT code, r²SCAN relaxation, 3 runs (9 atoms): from 20 s (112 k-points, 4 steps) to 59 s (275 k-points, 10 steps) on 4 vCPUs (Intel Xeon), summing to 2.0 min.", "Our DFT code, r²SCAN single point with band energies (9 atoms, 360 k-points, bands at 144 k-points): 10 s on 16 vCPUs (AMD EPYC).", "Our DFT code, r²SCAN single point with density of states (9 atoms, 200 k-points, 1,600-point k-mesh for the density of states): 36 s on 4 vCPUs (Intel Xeon).", "Our DFT code, r²SCAN+SOC single point with density of states (9 atoms, 200 k-points, 1,600-point k-mesh for the density of states): 43 s on 16 vCPUs (Intel Xeon).", "Together these used 89 vCPU-minutes."]}}